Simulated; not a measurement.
{"step": "RhCl(PF3)2* + H* → Rh(PF3)2* + HCl*", "face": "MnP-type RhSi(011)", "about": "Part of a network of reactions for the thermal atomic layer deposition of RhSi on itself. The slab was cut from the crystal at rev-vdW-DF2's lattice (a = 5.570, b = 3.107, c = 6.393 Å), and is 7.0 Å thick, with its lowest 50% of atoms held and Si outermost. In rev-vdW-DF2 it had the lowest surface energy of 38 endings of 9 low-index faces that aren't polar, each in its smallest cell, at chemical potentials midway between those of the film's equilibria with its two neighbouring solids. In rev-vdW-DF2's tests of this slab with Cl, CO and an adatom, a finer k-mesh than the energies' moved an energy of adsorption by up to 0.02 eV (1.2%), and more held layers by 0.05 eV (3.8%), where the percentages are of those energies' mean size. The film is taken to be this form of the crystal, though it may grow in another, or be amorphous.", "method": "Plane-wave PAW DFT in our DFT code. rev-vdW-DF2 made the structures and vibrations, from starts that learned potentials proposed, and r²SCAN+rVV10, optB88-vdW and RPBE are single points on those structures. optB88-vdW is close kin to rev-vdW-DF2, so their agreement shows little, and RPBE has no dispersion, so it binds large fragments too weakly. A star marks what is adsorbed. Each fragment is alone in its cell on a clean face, where a film that grows is crowded and rough. Energies are electronic, with no zero-point energy unless they say so. The slab is Rh48Si48, with its lowest 48 atoms held, in a cell of 1.58 nm² by 25 Å, with a dipole correction. Its k-mesh is 2×2 shifted for structures and 2×2 shifted for energies, which are extrapolated from a Gaussian smearing of 0.2 eV. Each energy had a search for lower electronic states. rev-vdW-DF2's also tested for a magnet, and the other methods have spin only where it found one. Wavenumbers are with the slab held still, so by the reduced mass the stretch of a bond to one of its atoms is too low, by up to about half where that atom is much the lighter. Reactants and products are each at their lowest found, and apart, from runs that aren't among those timed here. For a metal complex that any cycle doses, a whole silane, H2, O2, O3 and N2O, that is only among the forms in which it lands from the gas. Atoms count as bonded within 1.22 times the sum of their covalent radii plus 0.1 Å, and hollows of different stacking aren't told apart.", "search": "The learned potential PET-MAD began 18 scans and 40 guesses with the bonds half made, and refined the lowest, which it also tried at 24 other places. Another learned potential climbed from 32 copies of the lowest tops. DFT tried 3 of the lowest paths, and a lower one may exist. Moves between sites and conformers are taken to be faster than the step. One calculator jumped between all these structures, which is the likely cause of any warning on its trajectory's energy.", "known_errors": ["Against 15 barriers of small molecules on Ru, Rh, Ir and NiAl, derived from measurements (three are those of functionals that match molecular beams, one of them RPBE), the mean absolute error was 0.41 eV (46% of the mean size) in rev-vdW-DF2, 0.50 (55%) in r²SCAN+rVV10, 0.35 (39%) in optB88-vdW and 0.16 (18%) in RPBE. On average rev-vdW-DF2 put the 7 from the gas 0.56 eV (77%) too low, the 5 splittings on the surface 0.29 eV (31%) too low and the 3 recombinations 0.28 eV (22%) too high. In rev-vdW-DF2, 29 differences between them of over 0.2 eV (0.87 on average) were 58% off, and 86% had the right sign. So rev-vdW-DF2 missed our pass mark (0.2 eV and 25%, with differences under 50% off and 85% right in sign). RPBE met it. Trends between faces are barely tested. No measured case had a halogen, a precursor or a large ligand, or was on Mo or a silicide.", "In all 26 whole reactions that were checked against tabulated enthalpies (of metal halides, carbonyls and RuO₄), all four methods put the way from the gaseous precursor to the film too far uphill, by a mean 1.6 to 1.9 eV a molecule (47% to 57% of the mean size). Their spread doesn't show this error, and how it's shared among the steps is unknown.", "A random 162 steps were searched again on PET-MAD alone, about three times as hard and from another seed. In rev-vdW-DF2 its top was over 0.1 eV lower (about 14% of a typical barrier) in 24, and that much higher in 11. Only 10 of the lower ones were converged saddles that lead to the products, and those were at most 0.5 eV lower.", "As a test of the program alone, VASP made r²SCAN+rVV10 single points on the same structures for 1099 steps of smaller fragments without spin. Its barriers differed from our DFT code's by a mean 0.004 eV (0.6% of their mean size), and by at most 0.03."], "outcome": "The top is a saddle that was converged on DFT's forces, with a negative curvature along its mode. DFT relaxations from its two sides gave the structures before and after it. Those could stop at 0.05 eV/Å, so either may be a shelf and no true minimum.", "top_above_the_reactants_eV": {"rev-vdW-DF2": 1.31, "r²SCAN+rVV10": 1.51, "optB88-vdW": 1.38, "RPBE": 1.32, "range": "0.20 eV, 14% of their mean size (0.20 eV without RPBE)"}, "reaction_energy_eV": {"rev-vdW-DF2": 0.73, "r²SCAN+rVV10": 0.88, "optB88-vdW": 0.81, "RPBE": 0.92, "range": "0.19 eV, 23% of their mean size (0.15 eV without RPBE)", "signs": "agree"}, "rates": {"about": "By transition-state theory, at kT/h over the highest in free energy of the top and the two sides, with no tunnelling, diffusion or count of equivalent paths. Where two fragments meet, a constant is per site, and is to be multiplied by both coverages. The adsorbate's atoms vibrate harmonically on a rigid slab, with imaginary modes and those under 50 cm⁻¹ raised to that, which understates the entropy of what is loosely bound.", "°C": [200, 300, 400], "forward": {"rev-vdW-DF2_zero_point_change_to_the_top_eV": -0.09, "rev-vdW-DF2_prefactor_over_the_top_at_300_°C_per_s": "2.2e+13", "log10_rate_constant_per_s": {"rev-vdW-DF2": [0.3, 2.6, 4.3], "r²SCAN+rVV10": [-1.9, 0.9, 2.8], "optB88-vdW": [-0.4, 2.0, 3.8], "RPBE": [0.2, 2.5, 4.2], "range": [2.2, 1.7, 1.5], "range_without_RPBE": [2.2, 1.7, 1.5]}}, "backward": {"rev-vdW-DF2_zero_point_change_to_the_top_eV": -0.06, "rev-vdW-DF2_prefactor_over_the_top_at_300_°C_per_s": "2.3e+12", "log10_rate_constant_per_s": {"rev-vdW-DF2": [6.8, 7.8, 8.5], "r²SCAN+rVV10": [6.2, 7.3, 8.1], "optB88-vdW": [6.9, 7.9, 8.6], "RPBE": [8.7, 9.3, 9.8], "range": [2.5, 2.0, 1.7], "range_without_RPBE": [0.7, 0.6, 0.5]}}}, "in_rev-vdW-DF2": {"apart": {"RhCl(PF3)2*": "Rh to 2 Rh and 2 Si; Cl to 1 Si", "H*": "H to 1 Si", "Rh(PF3)2*": "Rh to 4 Rh and 2 Si", "HCl*": "no bond to the slab"}, "along_the_path": {"before": {"eV_against_the_top_on_the_structures_mesh": -1.28, "parting_Rh1–Cl2_Å": 2.62, "forming_Cl2–H11_Å": 3.17, "bonded": "Rh to 2 Rh and 2 Si; Cl to 1 Si; H to 2 Rh"}, "top": {"eV_against_the_top_on_the_structures_mesh": 0.0, "parting_Rh1–Cl2_Å": 2.92, "forming_Cl2–H11_Å": 1.45, "bonded": "Rh to 2 Rh and 2 Si"}, "after": {"eV_against_the_top_on_the_structures_mesh": -0.25, "parting_Rh1–Cl2_Å": 5.07, "forming_Cl2–H11_Å": 1.34, "bonded": "Rh to 2 Rh and 2 Si"}}, "at_the_top": {"bonds_to_the_slab_Å": {"Rh1–Si(s)": [2.34, 2.5], "Rh1–Rh(s)": [2.78, 2.88]}, "own_bonds_Å": {"Rh1–P4": 2.22, "F3–P4": 1.58, "P4–F5": 1.58, "P4–F6": 1.58, "Rh1–P8": 2.21, "F7–P8": 1.58, "P8–F9": 1.58, "P8–F10": 1.58, "Cl2–H11": 1.45}, "bader_charge_e": -0.48, "bader_charges_e": {"Rh1": -0.37, "Cl2": -0.37, "F3": -0.8, "P4": 2.43, "F5": -0.8, "F6": -0.79, "F7": -0.81, "P8": 2.4, "F9": -0.79, "F10": -0.8}, "work_function_eV": {"clean": 4.84, "with_it": 5.13}, "d_band_centre_of_the_bonded_atoms_when_clean_eV": -2.06, "largest_move_of_a_slab_atom_Å": 0.16, "wavenumbers_cm-1": "144i 18 26 31 33 35 48 51 71 83 105 131 156 168 183 200 255 267 336 343 343 353 472 485 519 569 784 803 807 811 827 835 1026", "structure_Å": "Rh1 0.00 0.00 1.69; Cl2 0.19 2.76 2.63; F3 -2.47 -1.58 3.18; P4 -1.80 -0.16 2.99; F5 -3.11 0.67 2.69; F6 -1.65 0.23 4.51; F7 2.08 -2.39 2.54; P8 1.68 -0.88 2.82; F9 1.61 -0.98 4.40; F10 3.14 -0.26 2.73; H11 0.42 3.42 1.36; Rh(s) 1.25 -0.46 -0.86; Rh(s) -1.39 0.50 -0.66; Si(s) -0.66 -1.65 0.16; Si(s) 0.64 1.67 -0.05"}}, "run_times": ["a search for a fragment's poses with the learned potential PET-MAD (106 atoms): 1,248 s on 16 vCPUs (AMD EPYC).", "a search for a step's saddles with the learned potential PET-MAD (107 atoms): 1,388 s on 16 vCPUs (AMD EPYC).", "rev-vdW-DF2 search for a saddle and its ends in our DFT code, with the learned potential PET-MAD choosing the steps, 3 runs (107 atoms): 1,853 to 4,459 s each on 16 vCPUs (AMD EPYC, Intel Xeon).", "rev-vdW-DF2 relaxation of a slab in our DFT code (96 atoms): 34 s on 16 vCPUs (AMD EPYC).", "rev-vdW-DF2 single point on a slab in our DFT code, with a search for lower electronic states, 3 runs (96 to 107 atoms): 30 to 309 s each on 16 vCPUs (AMD EPYC).", "r²SCAN+rVV10 single point on a slab in our DFT code, with a search for lower electronic states, 2 runs (96 to 107 atoms): 138 to 198 s each on 16 vCPUs (AMD EPYC).", "optB88-vdW single point on a slab in our DFT code, with a search for lower electronic states, 2 runs (96 to 107 atoms): 26 to 82 s each on 16 vCPUs (AMD EPYC, Intel Xeon).", "RPBE single point on a slab in our DFT code, with a search for lower electronic states, 2 runs (96 to 107 atoms): 19 to 67 s each on 16 vCPUs (AMD EPYC, Intel Xeon).", "searches for saddles and their ends with a learned potential, and not DFT (107 atoms): 23 s on one shared H100.", "rev-vdW-DF2 relaxation of a held top in our DFT code, with the learned potential PET-MAD choosing the steps (107 atoms): 121 s on 16 vCPUs (AMD EPYC).", "rev-vdW-DF2 force constants of an adsorbate by finite differences in our DFT code, 2 runs (107 atoms): 630 to 927 s each on 16 vCPUs (AMD EPYC, Intel Xeon)."]}